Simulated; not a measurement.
{"formula": "C20H8CoN6S8", "space_group": "P-1", "property": "Bader charges", "method": {"name": "r²SCAN+rVV10, with Bader's analysis of the density", "program": "our DFT code", "known_error": "In our tests on over 100 crystals, our DFT code's and VASP's mean charges of an element differed by 0.01 e in the median, and by about 0.3 e at most, in perchlorates, where our DFT code's match a calculation with all the electrons."}, "notes": ["Sites are numbered by element in the order of the structure's list, and are given only where an element's atoms differ by 0.05 e or more.", "A Bader charge is not an oxidation state: in a salt it's usually smaller, and in an alloy it also counts how the atoms share the space.", "Our own script averages the atoms' charges, and gives any maximum of the density on a bond between two like atoms of a non-metal or metalloid to those atoms.", "The remaining notes are on the crystal's structure and ground state.", "Without a U, the gap in r²SCAN+rVV10 of a compound with moments on an open d shell can be several times too narrow.", "r²SCAN+rVV10 can choose the wrong magnetic order, or give one to a crystal that really has none."], "caution": "The crystal's structure or ground state is in some doubt; see the notes after the results.", "values": {"mean_charges_e": {"Co": 0.71, "C": 0.13, "N": -1.3, "H": 0.11, "S": 0.45}, "charges_of_unlike_sites_e": {"C1": 0.03, "C2": 0.93, "C3": -0.06, "C4": -0.22, "C5": 0.0, "C6": -0.06, "C7": -0.23, "C8": 0.0, "C9": 0.92, "C10": 0.02, "N1": -1.24, "N2": -1.4, "N3": -1.27, "S1": 0.99, "S2": -0.1, "S3": -0.09, "S4": 0.99}, "mean_basin_volumes_Å3": {"Co": 11.9, "C": 10.4, "N": 20.2, "H": 6.2, "S": 23.0}}, "structure": {"cell": {"a": 6.892, "b": 7.116, "c": 12.791, "alpha": 78.6, "beta": 79.3, "gamma": 71.86}, "sites": [["Co", "1a", 0, 0, 0], ["C", "2i", 0.0655, 0.3338, 0.648], ["C", "2i", 0.115, 0.8404, 0.6695], ["C", "2i", 0.1223, 0.8773, 0.773], ["C", "2i", 0.1431, 0.3465, 0.739], ["C", "2i", 0.2036, 0.2798, 0.5585], ["C", "2i", 0.3095, 0.8422, 0.8089], ["C", "2i", 0.3573, 0.3029, 0.7391], ["C", "2i", 0.4165, 0.2365, 0.5589], ["C", "2i", 0.4992, 0.759, 0.7483], ["C", "2i", 0.4962, 0.2457, 0.6485], ["N", "2i", 0.116, 0.8072, 0.5842], ["N", "2i", 0.1881, 0.4143, 0.9198], ["N", "2i", 0.3415, 0.3163, 0.2967], ["H", "2i", 0.0988, 0.6285, 0.3528], ["H", "2i", 0.1461, 0.2701, 0.4872], ["H", "2i", 0.3391, 0.7909, 0.3515], ["H", "2i", 0.4786, 0.8044, 0.5124], ["S", "2i", 0.0034, 0.4126, 0.8596], ["S", "2i", 0.1033, 0.0374, 0.1437], ["S", "2i", 0.3196, 0.8885, 0.9345], ["S", "2i", 0.4163, 0.3268, 0.8596]], "relaxed_in": "r²SCAN+rVV10", "starting_structure": "a measured one from the Crystallography Open Database"}, "ground_state": {"method": "r²SCAN+rVV10", "program": "our DFT code", "energy_above_hull_meV_per_atom": 363, "magnetic_order": "ferromagnetic", "kind_of_order_is_decided_in_this_method": false}, "notes_on_the_results": {"notes": ["The remaining notes are on the crystal's structure and ground state.", "The magnetic order is undecided, since the lowest states are too close to rank with confidence."]}, "run_times": {"this_property": ["Our DFT code, r²SCAN+rVV10 single point with Bader charges (43 atoms, 96 k-points, spin-polarised): 2.6 min on 16 vCPUs (AMD EPYC)."]}}